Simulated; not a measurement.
{"formula": "Ba2ZnSi2O7", "space_group": "C2/c", "property": "the electronic and static permittivities, Born charges and optical vibrations at Γ", "method": {"name": "the dielectric response, starting from the crystal as relaxed in r²SCAN", "program": "our DFT code", "run_in": "r²SCAN", "as_run": ["Our DFT code calculated the response to a field and the vibrations at Γ by perturbation theory in r²SCAN, for the relaxed crystal."], "by_quantity": ["birefringence: r²SCAN, of the electrons alone, at long wavelengths; in size", "refractive index: r²SCAN, of the electrons alone, at long wavelengths"], "in_general": "Perturbation theory gives the electronic permittivity and, except in most magnets, the Born charges. Where it can't take the ground state's functional, another stands in. Harmonic vibrations give the ions' part. Against measurements, r²SCAN's electronic permittivity was typically 5% off (HSE06's 2%), at worst 31% high or 66% low, and the top frequency 3%. Across 120 crystals, r²SCAN's static permittivity was typically 4% off below 20, and 21% above. Our DFT code gives the electrons' response and force constants. A repeat uses VASP. Our own scripts take slopes where runs give only forces or Berry phases, impose symmetry and sum rules, find the modes, and apply Gonze and Lee's formulas."}, "notes": ["Our DFT code calculated the response to a field and the vibrations at Γ by perturbation theory in r²SCAN, for the relaxed crystal."], "structure": {"cell": {"a": 8.44, "b": 10.74, "c": 8.448, "beta": 111.07}, "sites": [["Ba", "8f", 0.2263, 0.0424, 0.4738], ["Zn", "4e", 0, 0.7416, 0.25], ["Si", "8f", 0.1141, 0.2816, 0.1371], ["O", "4e", 0, 0.3333, 0.25], ["O", "8f", 0.0286, 0.3525, 0.9555], ["O", "8f", 0.1093, 0.1323, 0.1322], ["O", "8f", 0.199, 0.1573, 0.7649]], "relaxed_in": "r²SCAN", "starting_structure": "a measured one from the Crystallography Open Database"}, "values": {"electronic_permittivity": 2.99, "static_permittivity": 9.0, "refractive_index": 1.731, "birefringence": 0.023, "lowest_optical_vibration_at_Γ_in_cm⁻¹": 71, "highest_vibration_at_Γ_without_the_longitudinal_shift_in_cm⁻¹": 984, "highest_vibration_at_Γ_with_the_longitudinal_shift_in_cm⁻¹": 1051}, "notes_on_the_results": {"notes": ["Electronic permittivity ε∞, with the ions held: 2.99 along b, and from 2.96 to 3.04 in the plane of a and c, with a mean of 2.99. Well below the gap and above the vibrations, the mean gives a refractive index of 1.731, and the birefringence is 0.023.", "Born charges in e, as means over directions, with their range over an element's sites: Ba +2.67, Zn +2.04, Si +2.95, O −1.97 to −1.87.", "Static permittivity, with the ions free and the cell held: 7.55 along b, and from 9.65 to 9.82 in the plane of a and c, with a mean of 9.01. Of the 6.01 that the ions add to the mean, 1.23 comes from the vibration at 169 cm⁻¹ (kinetic energy 67% O and 21% Zn), 0.85 from that at 116 cm⁻¹ (43% Ba, 25% Zn, 21% O and 12% Si) and 0.73 from that at 187 cm⁻¹ (48% O, 22% Si, 17% Zn and 13% Ba). The lowest vibration that adds 0.1 or more is at 87 cm⁻¹ (91% Ba), and adds 0.11. The polar vibrations' mean frequency, weighted by what each adds and taken over inverse squares, is 160 cm⁻¹.", "Optical vibrations at Γ, without the longitudinal shift, run from 71 to 984 cm⁻¹, and number 69. The lowest one's kinetic energy is 45% O, 26% Zn and 18% Ba, and the highest one's 54% O and 46% Si. With the field that a long polar wave brings, the highest frequency in any direction is 1051 cm⁻¹."]}, "run_times": {"this_calculation": ["Our DFT code, r²SCAN DFPT Γ-point phonons, permittivity and Born charges with their ground state (24 atoms, 30 k-points, further k-points of its own for the field's response): 55 s on 16 vCPUs (Intel Xeon)."]}}